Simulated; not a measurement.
{"material": "amorphous Si₅₃B₃₆Zr₁₁ oxide", "nominal_atomic_percent": {"B": 12.77, "O": 64.54, "Si": 18.79, "Zr": 3.9}, "how_its_cells_were_made": "The learned potential PET-MAD-S 1.6 cooled 6 melts of about 97 atoms (starting temperature 4100 to 4500 K) at 110 to 120 K/ps, with its pressure corrected to DFT's, to 45% of their starting temperature, and then to 300 K in a few ps. VASP, in r²SCAN+rVV10 without spin, then relaxed each glass's atoms and volume at 0 K. Springs kept the hot anions from pairing. So fast a quench leaves more disorder than a real glass has, and the composition may really crystallise or unmix.", "cell": "Number 1 of 6. One cell's values scatter about the glass's.", "atoms_in_the_cell": {"B": 12, "O": 62, "Si": 18, "Zr": 4}, "structure": {"method": "A learned potential's quench, last relaxed in r²SCAN+rVV10 by our DFT code.", "cubic_cell_side_angstrom": 10.65, "positions_angstrom": {"B": [[4.12, 0.21, 3.7], [1.45, 10.42, 8.69], [6.12, 5.14, 0.12], [1.15, 9.37, 1.76], [2.06, 0.25, 6.17], [6.89, 0.7, 9.26], [8.37, 0.11, 2.81], [9.74, 0.78, 1.7], [7.34, 3.21, 9.84], [2.63, 7.09, 6.61], [1.62, 10.43, 3.85], [5.59, 6.25, 2.5]], "O": [[7.5, 10.47, 8.4], [4.46, 8.66, 9.76], [7.19, 8.64, 5.73], [2.19, 5.59, 3.78], [5.06, 3.44, 5.14], [2.03, 10.11, 1.03], [2.69, 2.04, 0.83], [7.4, 3.18, 6.48], [0.1, 1.17, 0.95], [10.12, 5.3, 3.65], [5.93, 0.29, 10.12], [6.96, 8.61, 0.13], [5.97, 7.59, 2.54], [8.43, 0.29, 5.91], [5.38, 7.46, 7.64], [5.93, 0.38, 5.74], [1.62, 10.48, 7.37], [0.78, 9.71, 3.03], [8.88, 10.28, 1.56], [7.32, 1.99, 9.23], [5.77, 5.49, 1.39], [10.41, 4.36, 7.52], [4.12, 3.5, 2.58], [6.34, 3.78, 10.54], [1.69, 6.79, 10.09], [1.52, 3.09, 2.85], [9.17, 1.27, 2.9], [9.74, 7.71, 9.87], [8.54, 3.87, 9.64], [4.57, 10.07, 7.7], [1.66, 0.88, 9.46], [6.72, 2.95, 3.18], [9.24, 7.03, 5.44], [1.2, 0.01, 5.13], [3.36, 7.18, 5.46], [4.88, 1.29, 3.58], [8.45, 5.9, 0.71], [2.09, 4.53, 8.82], [3.3, 0.79, 5.95], [9.82, 3.06, 5.02], [2.59, 4.65, 0.81], [5.08, 2.15, 7.39], [7.72, 6.62, 7.52], [2.9, 7.96, 7.63], [7.69, 5.47, 3.84], [1.1, 9.24, 9.26], [1.61, 6.18, 6.78], [9.79, 1.07, 7.84], [5.64, 4.82, 7.39], [0.14, 4.76, 10.59], [9.1, 3.54, 1.55], [1.85, 3.69, 6.19], [9.24, 8.91, 7.33], [4.75, 9.64, 3.96], [2.8, 0.24, 3.39], [4.84, 9.64, 1.42], [7.44, 10.26, 3.59], [3.36, 7.8, 2.85], [8.96, 7.66, 2.86], [4.82, 5.83, 3.57], [6.15, 5.99, 9.69], [0.47, 8.37, 1.12]], "Si": [[1.65, 5.17, 10.25], [4.75, 8.66, 2.68], [1.36, 4.67, 7.37], [7.17, 10.18, 5.21], [3.41, 6.57, 3.95], [1.65, 0.91, 0.42], [4.72, 0.7, 6.75], [6.25, 6.18, 8.07], [8.83, 10.49, 7.44], [8.98, 6.46, 3.93], [2.73, 3.35, 1.79], [5.79, 3.41, 6.59], [0.64, 8.0, 10.14], [5.59, 9.43, 0.0], [8.35, 7.78, 6.54], [4.32, 8.54, 8.16], [5.18, 2.86, 3.61], [9.25, 4.56, 0.32]], "Zr": [[9.29, 2.84, 6.94], [8.51, 3.66, 3.43], [8.63, 7.87, 0.89], [1.01, 4.16, 4.4]]}}, "density": {"method": "The volume that VASP's r²SCAN+rVV10 gave after the learned potential's quench.", "known_error": "It was 4% from the measured density (root mean square) in 45 oxide glasses and dense films.", "g_per_cm3": 2.74}, "thermal_conductivity": {"method": "Calculated by the harmonic theory of Allen and Feldman, in r²SCAN+rVV10 without spin, by our plane-wave PAW DFT code. That relaxed the cell's atoms again at its volume, to 0.003 eV/Å, and found its force constants by perturbation theory, at 500 eV and Γ. They were interpolated to 4×4×4 wavevectors, with the long-ranged forces of the Born charges. A mode's diffusivity sums its couplings to the others by the heat flux, and we gave that sum's delta function a Gaussian's standard deviation of 1.7 meV, which is four spacings of the lower half of the modes. The modes have Bose–Einstein statistics, and the structure is frozen at every temperature. Anharmonicity, the long free paths of sound waves, any electrons' heat and a film's interfaces are left out.", "known_error": "It usually reads low, and it failed its check on films. For about 55 bulk oxide glasses at room temperature, it gave a median 0.8 of the measured value, and 0.65 to 1.1 for eight in ten. About a quarter of those were measured as diffusivities, which we multiplied by our own heat capacities. For 19 oxide and nitride films the median was 0.8 too, but that range was 0.5 to 1.6, and it predicted the changes between one laboratory's films no better than assuming none. In–Zn and In–Ga–Zn oxides read 0.45 to 0.75, and no oxide of Hf or Zr could be checked. Other temperatures are nearly unchecked, and the cold values can be much lower still, as Si₃N₄'s was at 100 K.", "at_300_k_w_per_m_k": 0.814, "along_x_y_and_z_at_300_k_w_per_m_k": [0.617, 0.865, 0.961], "by_temperature_w_per_m_k": {"100 K": 0.428, "150 K": 0.574, "200 K": 0.677, "250 K": 0.754, "300 K": 0.814, "400 K": 0.9, "500 K": 0.957, "600 K": 0.996}}, "dielectric_response": {"method": "Perturbation theory in r²SCAN+rVV10 by our DFT code, on a shifted 2×2×2 mesh, with the ions' part from the harmonic modes at Γ. One soft mode can dominate that part in a cell.", "known_error": "These weren't themselves checked against measurements. In 356 oxide cells both constants were a median 2% above those of a method in VASP, whose static constant erred by about 25% against measured oxides. That one was 1.6 to 1.8 times too high for five of nine films with much La or Zr, and only 0.4 to 0.6 of the four highest measured constants, those of Nb₂O₅, SrTa₂O₆, LaLuO₃ and a bismuth borate.", "electronic_dielectric_constant": 2.56, "static_dielectric_constant": 5.35, "mean_born_charges_e": {"B": 2.34, "O": -1.71, "Si": 3.38, "Zr": 4.3}}, "run_times": ["r²SCAN+rVV10 relaxation, perturbation theory with a field and Allen–Feldman sums in our DFT code (96 atoms): 367 s on 16 vCPUs (AMD EPYC)."]}